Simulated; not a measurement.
{"formula": "Cu2VO3(PO4)", "space_group": "Cm", "property": "altermagnetism and spin splitting", "method": {"name": "r²SCAN+U (U = 3 eV on Cu and 1 eV on V)", "program": "dft", "known_error": "Its classing of a given order agreed with a second analysis for all 137 antiferromagnets in our tests, so it is as sure as the calculated order and structure."}, "notes": ["These values belong to the calculated collinear order, which may well not be the real one, and another order would have others.", "The remaining notes are on the crystal's structure and ground state.", "In our tests on ten oxides and oxychlorides of divalent Cu, the gap in r²SCAN with a U missed measured ones by 0.4 eV on average, and was from 1.0 too narrow to 0.4 too wide.", "r²SCAN+U can choose the wrong magnetic order, or give one to a crystal that really has none."], "caution": "The crystal's structure or ground state is in some doubt; see the notes after the results.", "structure": {"cell": {"a": 7.196, "b": 8.136, "c": 4.819, "beta": 111.37}, "sites": [["Cu", "4b", 0, 0.1844, 0], ["V", "2a", 0.3041, 0, 0.599], ["P", "2a", 0.7054, 0, 0.4124], ["O", "2a", 0.1121, 0, 0.2553], ["O", "2a", 0.5271, 0, 0.5253], ["O", "2a", 0.895, 0, 0.7033], ["O", "4b", 0.1982, 0.3442, 0.2354], ["O", "4b", 0.2937, 0.1659, 0.7965]], "relaxed_in": "r²SCAN+U (U = 3 eV on Cu and 1 eV on V)", "starting_structure": "a calculated one from the Open Quantum Materials Database"}, "values": {"is_altermagnet": false, "largest_spin_moment_within_a_sphere_μB": 0.73, "best_other_order_less_best_altermagnet_meV_per_magnetic_atom": -4.2}, "ground_state": {"method": "r²SCAN+U", "program": "dft", "energy_above_hull_meV_per_atom": 12, "magnetic_order": "antiferromagnetic"}, "notes_on_the_results": {"notes": ["In the calculated order, spins are opposed in all of the Cu–Cu pairs at 3.00 Å and in all at 3.75 Å. The real crystal's pattern can be another.", "It isn't an altermagnet, since a translation takes one spin's atoms to the other's, which makes the two spins' bands the same at every k-point. Of the orders that were searched, the best altermagnet lies 4.2 meV per Cu higher. That compares the best order of each sort on the structure and k-points of the search's rougher runs, and so leaves out what each gains by relaxing.", "The remaining notes are on the crystal's structure and ground state.", "The crystal's relaxation moved far from the starting structure."]}}